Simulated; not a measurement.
{"formula": "AgCuZnSnSe4", "space_group": "I-4", "property": "Raman spectrum", "method": {"name": "harmonic modes at Γ, from force constants by displacements in r²SCAN+rVV10, and Born charges and Raman tensors by perturbation theory in r²SCAN, with Placzek's formula for a powder's areas at 532 nm and 300 K, off resonance", "program": "The DFT code, with our own scripts for the modes, their symmetries and their areas", "known_error": "In our tests on 40 insulators, half of 110 measured Raman lines were met within 1.4%, and nine in ten within 7%."}, "notes": ["Strongest means of largest area. Widths aren't calculated, and a narrow line may stand taller.", "Only a few kinds of bond are examined in naming a mode's motion, so it may also stretch others.", "The values leave out spin–orbit coupling.", "The remaining notes are on the crystal's structure and ground state.", "r²SCAN+rVV10 puts Cu's and Ag's filled d levels too high, so such a compound's gap is typically 0.6 to 1.1 eV too narrow, and can close."], "caution": "Some of these results are doubtful; see the notes after them.", "structure": {"cell": {"a": 5.804, "c": 11.531}, "sites": [["Ag", "2a", 0, 0, 0], ["Cu", "2c", 0, 0.5, 0.25], ["Zn", "2b", 0, 0, 0.5], ["Sn", "2d", 0, 0.5, 0.75], ["Se", "8g", 0.2257, 0.2497, 0.3727]], "relaxed_in": "r²SCAN+rVV10", "starting_structure": "a calculated one from the Open Quantum Materials Database"}, "values": {"lines_allowed_by_symmetry": 15, "strongest_line_cm-1": null, "strongest_line_percent_of_area": null, "strongest_line_efficiency_1e-9_per_cm_per_sr": null, "total_efficiency_1e-9_per_cm_per_sr": null, "lines": [{"frequency_cm-1": 38, "symmetry": "E", "area_percent_of_strongest": null, "kinetic_energy_and_motion": "Ag 40%, Se 32%, Cu 18%"}, {"frequency_cm-1": 52, "symmetry": "B", "area_percent_of_strongest": null, "kinetic_energy_and_motion": "Ag 52%, Se 23%, Zn 19%"}, {"frequency_cm-1": 75, "symmetry": "B", "area_percent_of_strongest": null, "kinetic_energy_and_motion": "Cu 39%, Se 30%, Sn 27%"}, {"frequency_cm-1": 75, "symmetry": "E", "area_percent_of_strongest": null, "kinetic_energy_and_motion": "Se 34%, Zn 28%, Sn 21%"}, {"frequency_cm-1": 134, "symmetry": "E", "area_percent_of_strongest": null, "kinetic_energy_and_motion": "Cu 32%, Ag 30%, Se 19%"}, {"frequency_cm-1": 148, "symmetry": "B", "area_percent_of_strongest": null, "kinetic_energy_and_motion": "Zn 31%, Se 26%, Ag 23%"}, {"frequency_cm-1": 166, "symmetry": "A", "area_percent_of_strongest": null, "kinetic_energy_and_motion": "Se 100%"}, {"frequency_cm-1": 172, "symmetry": "B", "area_percent_of_strongest": null, "kinetic_energy_and_motion": "Se 53%, Cu 38%; stretches Cu–Se"}, {"frequency_cm-1": 174, "symmetry": "A", "area_percent_of_strongest": null, "kinetic_energy_and_motion": "Se 100%"}, {"frequency_cm-1": 176, "symmetry": "E", "area_percent_of_strongest": null, "kinetic_energy_and_motion": "Se 57%, Cu 24%; stretches Cu–Se"}, {"frequency_cm-1": 190, "symmetry": "A", "area_percent_of_strongest": null, "kinetic_energy_and_motion": "Se 100%"}, {"frequency_cm-1": 208, "symmetry": "E", "area_percent_of_strongest": null, "kinetic_energy_and_motion": "Se 53%, Zn 39%; stretches Zn–Se"}, {"frequency_cm-1": 219, "symmetry": "B", "area_percent_of_strongest": null, "kinetic_energy_and_motion": "Se 55%, Zn 22%, Sn 22%"}, {"frequency_cm-1": 219, "symmetry": "E", "area_percent_of_strongest": null, "kinetic_energy_and_motion": "Se 59%, Sn 40%"}, {"frequency_cm-1": 221, "symmetry": "B", "area_percent_of_strongest": null, "kinetic_energy_and_motion": "Se 65%, Sn 18%, Zn 17%; stretches Zn–Se"}], "optical_modes_by_where_symmetry_allows_them": {"Raman": "3A", "Raman and infrared": "6B + 6E"}, "mean_electronic_permittivity": null}, "ground_state": {"method": "r²SCAN+rVV10", "program": "dft", "energy_above_hull_meV_per_atom": 21, "magnetic_order": "none"}, "notes_on_the_results": {"notes": ["In r²SCAN+rVV10 the crystal has almost no gap, so any laser would be in resonance.", "In r²SCAN+rVV10 the least direct gap is only 0.11 eV, under our limit of 0.3 eV, below which the response to a field may not be converged.", "In r²SCAN+rVV10 the least direct gap is only 0.11 eV, under our limit of 0.7 eV, below which a response of third order depends strongly on the gap, and may not be converged. So the lines' areas, the permittivity and any longitudinal frequency are unsettled, and nothing that rests on them counts as a value.", "Its lines under 50 cm⁻¹ aren't counted among the strongest, in the shares or in the efficiencies. They lie close to the laser's own line, and their areas go nearly as the inverse square of an unsure frequency. As calculated, and in percent of the strongest line above 50 cm⁻¹, the area is 4 at 38 cm⁻¹.", "By the unsettled areas, the line of largest area above 50 cm⁻¹, at 174 cm⁻¹ and of symmetry A, has an efficiency of 386732 × 10⁻⁹ per cm and steradian, and 63% of the area of all the transverse lines above 50 cm⁻¹. Together, they have 617244 × 10⁻⁹ per cm and steradian.", "In the vibration at 174 cm⁻¹, with the largest move of an atom taken as 0.1 Å, the first-order changes of length include +0.09 Å for Cu–Se (2.41 Å long), −0.03 Å for Zn–Se (2.44 Å long) and −0.07 Å for Sn–Se (2.58 Å long).", "With a least direct gap of only 0.11 eV in r²SCAN+rVV10, the Raman strengths are rough, and in our test a gap of 1.2 eV gave ZnO the wrong strongest line. They grow fast as a gap narrows, so any error in the gap shows in them, and a laser of 2.33 eV that is near the real gap, or above it, gives other strengths, by resonance.", "Polar modes are given at their transverse frequencies, with only the Raman area that is scattered within about 15 cm⁻¹ of those. Their longitudinal and oblique waves scatter at other frequencies, up to 234 cm⁻¹, and are left out of the lines, the total and the shares.", "A separate calculation of its harmonic spectrum, by frozen waves, found no imaginary mode at its own wavevectors."]}, "run_times": {"this_property": ["r²SCAN+rVV10 finite-difference Γ-point phonons with their ground state (8 atoms, 200 k-points): 3.8 min on 4 vCPUs (AMD EPYC 9R45).", "r²SCAN+rVV10 finite-difference Γ-point phonons with their ground state (8 atoms, 800 k-points): 7.3 min on 16 vCPUs (AMD EPYC).", "r²SCAN DFPT permittivity and Born charges with their ground state (8 atoms, 200 k-points, 8×8×8 k-mesh for the density and further k-points of its own for the field's response): 5.2 min on 4 vCPUs (AMD EPYC 9R45).", "r²SCAN DFPT Raman tensors and χ⁽²⁾ with their ground state (8 atoms, 4×4×4 k-mesh, 13×13×13 k-mesh for the density and further k-points of its own for the field's response): 28 min on 16 vCPUs (AMD EPYC).", "Together these used 9.9 vCPU-hours."]}}